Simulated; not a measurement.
{"title": "Diffusion of Li through Ti₂N, by Ti vacancies", "series": ["Guests in Ti₂N, on the Ti site", "Li in conducting nitrides, on a metal's site"], "method": "Plane-wave PAW DFT in our DFT code, in a neutral periodic cell of the ideal crystal, of fixed size, at 0 K, with no zero-point energy or spin–orbit coupling. The learned potential PET-MAD-S 1.6 proposed starting structures, and gives none of the values. r²SCAN relaxed them with quicker settings: a 2×2×2 k-mesh, a smearing of 0.2 eV, coarser grids, larger cores for a host's late metals, and plane waves that fade out around 390 eV. r²SCAN's energies are single points at those structures, on a 6×6×6 mesh (interpolated from a coarser one) with that cutoff at 510 eV and a search for lower electronic and magnetic states, and are extrapolated from a smearing of 0.1 eV to none. PBEsol, RPBE and optB86b-vdW gave single points on the coarse mesh, with spin only where r²SCAN has moments and with those structures stretched to each one's own lattice, and take r²SCAN's correction for the mesh.", "search": "The potential found 12 forms and tried 45 paths between them. r²SCAN then made 13 relaxations, screened the saddles that could matter by single points, and made 7 climbing-image elastic bands, from bent starts. No saddle's vibrations were calculated. The search allows one vacancy, within 5.2 Å of the guest, and at most one host atom on a wrong site, so it leaves out clusters of vacancies. This is diffusion through the perfect lattice, while in a real film grain boundaries are often much faster.", "definitions": "The migration barrier is the highest saddle of the lowest path found on which the guest can travel without end, over the defect's lowest form. The pair has to travel as a whole, so the vacancy must also get round the guest, or leave it and come back. A binding energy is positive where the two attract. The activation energies are the highest saddle over the lone guest on its site, with and without the cost of making the vacancy, and hold at low temperature while few guests are paired. But where a vacancy costs less than the binding energy, most guests on these sites are paired in equilibrium, so the one with equilibrium vacancies counts from the pair, and equals the migration barrier. Clusters aren't allowed for. A guest that prefers another sort of site has to pay that difference too. A removed host atom goes to a reservoir at either of two limits. Each is where the host meets that pure element (hexagonal close-packed Ti; N₂ gas) or, if that comes first, where the other element's vacancies cost nothing. Each method has its own limits, which are named as in r²SCAN. These are outer bounds, which ignore antisites, the host's other compounds and any that the guest would form. A relaxation volume is by how much the defect would swell the crystal at a fixed shape (which the bulk modulus also assumes), and directions are on the conventional cell's three axes.", "known_errors": "Against measurements, the main method's activation energies with equilibrium vacancies, taken at a pure element's chemical potential or midway between the two and not at these records' narrower limits, were 51% off on average (2.25 eV, and at worst 101% too high, for Mo in MoSi₂) for 10 cases in TiC, ZrC, NbC, NiAl, MoSi₂, TiSi₂, CoSi₂ and TiN, and 9 were too high. That misses our mark for the values. The other functionals erred alike. The cell's size and the search's limits explain a part. The rest, which wasn't tested, is probably that real samples are off stoichiometry, and diffuse by clusters of defects or along boundaries. So diffusion in a real film may be many decades faster. The barrier wasn't checked apart from the other terms. In tests, a final mesh 1.6 times as dense moved 9 barriers by 0.01 eV on average (0.4% of their size, and 0.03 eV at most), and 21 vacancies' formation energies by 0.03 eV on average (1.4% of their size, and 0.13 eV at most). Cells of twice the size moved 14 barriers by 0.09 eV on average (3.0% of their size, and 0.39 eV at most), and 12 vacancies' formation energies by 0.07 eV on average (2.3% of their size, and 0.29 eV at most). VASP in our DFT code's place moved 7 barriers by 0.01 eV on average (0.3% of their size, and 0.02 eV at most), and 4 vacancies' formation energies by 0.01 eV on average (0.3% of their size, and 0.02 eV at most). The search can miss a lower path or form. Of 53 routes that a test searched again, twice as hard and with other potentials, 4 ended with a saddle or a resting form over 0.1 eV lower, and 2 with one that much higher, by up to 23% of the barrier. Binding energies are less sure in proportion. The denser mesh moved 7 of them by 0.03 eV on average (9% of their size, and 0.06 eV at most), and the larger cells moved 10 by 0.04 eV (10%, and 0.14 eV at most).", "host": {"name": "Ti₂N", "structure": "anti-rutile", "space_group": "P4_2/mnm (136)", "r²SCAN lattice constants, Å": [4.935, 4.935, 3.023], "r²SCAN bulk modulus, GPa": 217, "supercell": "96 sites, at least 11.57 Å from their images", "formation energy, eV per atom": {"r²SCAN": -1.47, "PBEsol": -1.47, "RPBE": -1.18, "optB86b-vdW": -1.45}, "r²SCAN chemical potentials, in eV from the pure elements'": {"Ti-rich": {"Ti": 0.0, "N": -4.4}, "N-rich": {"Ti": -2.2, "N": 0.0}}}, "values": {"migration barrier, eV": {"r²SCAN": 2.34, "PBEsol": 2.29, "RPBE": 2.18, "optB86b-vdW": 2.2}, "vacancy's formation energy, eV": {"against pure Ti": {"r²SCAN": 3.86, "PBEsol": 4.1, "RPBE": 3.46, "optB86b-vdW": 3.94}, "Ti-rich": {"r²SCAN": 3.86, "PBEsol": 4.1, "RPBE": 3.46, "optB86b-vdW": 3.94}, "N-rich": {"r²SCAN": 1.66, "PBEsol": 1.89, "RPBE": 1.69, "optB86b-vdW": 1.76}}, "activation energy with equilibrium vacancies, eV": {"Ti-rich": {"r²SCAN": 5.95, "PBEsol": 6.13, "RPBE": 5.4, "optB86b-vdW": 5.89}, "N-rich": {"r²SCAN": 3.74, "PBEsol": 3.92, "RPBE": 3.63, "optB86b-vdW": 3.71}}, "binding energy of the lowest pair, eV": {"r²SCAN": 0.26, "PBEsol": 0.26, "RPBE": 0.24, "optB86b-vdW": 0.25}, "activation energy at a fixed concentration of vacancies, eV": {"r²SCAN": 2.08, "PBEsol": 2.04, "RPBE": 1.94, "optB86b-vdW": 1.95}, "r²SCAN binding energy of a pair 5.13 Å apart, partly with the quicker settings, eV": -0.02, "the path's highest hop that moves the guest": {"in which": "the guest moves 2.84 Å", "its top over the lowest pair, eV": {"r²SCAN": 1.0, "PBEsol": 1.0, "RPBE": 0.92, "optB86b-vdW": 0.96}}, "directions": "That barrier is for travel in all three dimensions.", "agreement": "r²SCAN, PBEsol, RPBE and optB86b-vdW put the migration barrier from 2.18 to 2.34 eV, a spread of 7% of r²SCAN's value."}, "rates": {"about": "Each is log₁₀ of a rate in s⁻¹, as ν exp(−E/kT) with that functional's energy. ν is 5.4 THz, the frequency in a sine-shaped well of the limiting hop's r²SCAN height, length and mass. That leaves out the entropy and the number of equivalent hops, which can add two or more decades, and an error of 0.1 eV is 0.75 decades at 400 °C.", "one pair's passages over the highest saddle": {"100 °C": {"r²SCAN": -18.9, "PBEsol": -18.3, "RPBE": -16.8, "optB86b-vdW": -17.0}, "400 °C": {"r²SCAN": -4.8, "PBEsol": -4.5, "RPBE": -3.6, "optB86b-vdW": -3.7}, "800 °C": {"r²SCAN": 1.7, "PBEsol": 2.0, "RPBE": 2.5, "optB86b-vdW": 2.4}}}, "the lowest form, in r²SCAN": {"form": "The guest is on a site of Ti, 0.04 Å from its centre. Empty site: Ti (3.0 Å from the guest).", "guest's nearest atoms' distances, Å": {"N": [2.04, 2.05, 2.09]}, "guest's moment, μB": 0.0, "relaxation volume, Å³": -4.0, "atoms around the guest (x y z from it, Å)": "N -1.44 -1.44 -0.04; N 0.96 0.96 1.53; N 1.05 1.05 -1.48; Ti 1.95 1.96 0.06; Ti 2.39 -0.48 -1.52; Ti -0.48 2.39 -1.52; Ti 2.42 -0.49 1.52; Ti -0.49 2.42 1.52; Ti -2.49 -0.50 1.46; Ti -0.50 -2.49 1.46; Ti -0.48 -2.46 -1.53; Ti -2.46 -0.48 -1.53; Ti -0.02 -0.02 3.05"}, "the highest saddle, in r²SCAN": {"on a hop in which": "an atom of Ti moves 2.86 Å", "that atom's nearest atoms' distances, Å": {"N": [1.93, 2.29]}, "guest's nearest atoms' distances, Å": {"N": [2.02, 2.05, 2.12]}, "guest's moment, μB": 0.0, "relaxation volume, Å³": -3.8, "atoms around the guest (x y z from it, Å)": "N 0.97 1.01 -1.46; N -1.45 -1.44 0.05; N 1.14 0.95 1.51; Ti 1.95 2.01 0.07; Ti -0.52 1.33 2.42; Ti -0.43 -2.39 1.56; Ti 2.43 -0.46 -1.48; Ti -0.48 -2.48 -1.43; Ti -0.49 2.45 -1.49; Ti -2.49 -0.49 -1.44; Ti 2.44 -0.52 1.56; Ti -2.52 -0.50 1.54; Ti -0.01 0.01 -3.00"}, "path": {"about": "Energies here are r²SCAN's with the quicker settings, over form A, which is the lowest with the final ones. These hops can be repeated without end, and each round advances the guest by 2.47 Å along [0 1 0] on average.", "forms": {"A": {"energy, eV": 0.0, "form": "The guest is on a site of Ti, 0.04 Å from its centre. Empty site: Ti (3.0 Å from the guest)."}, "B": {"energy, eV": 0.25, "form": "The guest is on a site of Ti, 0.06 Å from its centre. Empty site: Ti (2.9 Å from the guest)."}, "C": {"energy, eV": 0.25, "form": "The guest is on a site of Ti, 0.05 Å from its centre. Empty site: Ti (2.9 Å from the guest)."}}, "hops": [{"from": "A", "to": "B", "in which": "an atom of Ti moves 2.86 Å", "top, eV": 2.33}, {"from": "B", "to": "C", "in which": "the guest moves 2.84 Å", "top, eV": 1.0}, {"from": "C", "to": "A", "in which": "an atom of Ti moves 2.88 Å", "top, eV": 2.2}]}, "run_times": ["r²SCAN relaxation of the perfect supercell, in our DFT code (96 atoms): 59 s on 16 vCPUs (AMD EPYC).", "r²SCAN single points at the full cutoff, on the fine mesh with a search for lower electronic states, and on the coarse mesh, in our DFT code, 8 runs (95 to 96 atoms): 531 to 1,180 s each on 16 vCPUs (AMD EPYC, Intel Xeon).", "single points in PBEsol, RPBE, optB86b-vdW, in our DFT code, 4 runs (95 to 96 atoms): 85 to 4,009 s each on 8 vCPUs (AMD EPYC, Intel Xeon).", "relaxations of a reference crystal or molecule in each functional, in our DFT code, 8 runs (2 to 6 atoms): 4 to 43 s each on 8 vCPUs (AMD EPYC).", "a search for forms and paths with the learned potential PET-MAD-S 1.6, which only proposes structures (95 atoms): 320 s on 8 vCPUs (Intel Xeon).", "a stretch of the search for the lowest path, which is many r²SCAN relaxations and elastic bands, in our DFT code, 3 runs (95 atoms): 57 to 3,262 s each on 16 vCPUs (Intel Xeon).", "a search for single sites' forms with the learned potential PET-MAD-S 1.6, which only proposes structures, 2 runs (95 to 96 atoms): 47 to 418 s each on 4 vCPUs (AMD EPYC).", "r²SCAN relaxations of one site, in our DFT code, 2 runs (95 to 96 atoms): 62 to 261 s each on 8 vCPUs (AMD EPYC)."]}